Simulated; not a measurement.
{"formula": "RbCd3(CO3)4", "space_group": "R32", "property": "magnetic ground state among collinear orders", "method": {"name": "r²SCAN", "program": "dft", "known_error": "On oxides and halides that come out as metals without a U in our tests, it told rightly whether a magnet has a net moment or is an antiferromagnet in 25 of 44, and gave moments to 32 of 38 that have no magnetic order. Its competing phases and elements may have used any of our builds. Put on one zero, their energies agreed within 0.13 meV per atom in nine of ten, but about one magnetic run in fifty ended in another state."}, "notes": ["The moments are spins alone, and a site's is that within a sphere whose radius is about 0.4 of its atom's shortest bond.", "A label such as O1 counts that element's sites, in the structure's order.", "Without a U, r²SCAN can turn an insulating oxide or halide with moments into a metal.", "r²SCAN can give a metal moments that are too large, or that the real one lacks, and can choose the wrong order."], "caution": "Some of these results are doubtful; see the notes after them.", "values": {"magnetic_order": "ferromagnetic", "kind_of_order_is_decided_in_this_method": false, "net_moment_μB_per_formula_unit": 1.0, "magnetisation_T": 0.045, "site_moments_μB": {"O1": 0.05, "O2": 0.06, "O3": 0.05}, "spin_polarisation_at_fermi_level_percent": -100, "whole_band_gap_of_the_insulating_spin_eV": 4.16, "list_of_orders": [{"order": "parallel spins", "energy_meV_per_magnetic_atom": 0}, {"order": "no moments", "energy_meV_per_magnetic_atom": 4.1}]}, "structure": {"cell": {"a": 10.085, "c": 8.875}, "sites": [["Rb", "3a", 0, 0, 0], ["Cd", "9d", 0.5339, 0, 0], ["C", "3b", 0, 0, 0.5], ["C", "9e", 0.4698, 0, 0.5], ["O", "9e", 0.5991, 0, 0.5], ["O", "9e", 0.8728, 0, 0.5], ["O", "18f", 0.0168, 0.2119, 0.7924]], "relaxed_in": "r²SCAN", "starting_structure": "a calculated one from the Alexandria database"}, "ground_state": {"method": "r²SCAN", "program": "dft", "energy_above_hull_meV_per_atom": 65}, "notes_on_the_results": {"notes": ["By their coarse meshes of k-points, the list's energies can be several meV off.", "The polarisation is averaged over about 0.1 eV, and is negative since it favours the minority spin.", "The magnetic order is undecided, since a rougher run with opposed spins, which are slight within the atomic spheres, ended near or below parallel spins and wasn't followed up. The values are for the lowest of the other states.", "No state is clearly lower than this one, of those found from eight collinear starts. The list's distances and energies, per O, are from rougher runs with fewer k-points, on the structure relaxed from parallel spins. With the full k-points, and relaxed only where that promised a gain, the best other state lies 4.2 meV per O higher. One rougher run, whose opposed spins are slight within the atomic spheres, ended 3.4 meV per O above parallel spins, and isn't counted among the other states. So parallel spins may lead by less or not at all.", "The ground state's Fermi level lies about 0.2 eV below a gap of about 3.8 eV, with 1 hole between them for every 20 atoms. A functional without exact exchange, or a high symmetry, can spread out a carrier that the real crystal traps. It is a half-metal, with its gap in the majority spin."]}}